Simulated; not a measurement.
{"formula": "Nb2Ru3Ge2", "space_group": "R3m", "property": "surface energy and band edges", "of": {"face": "(1 0 -1 1)", "terminations": ["half a plane of Ge, with Ru at 0.48 Å, Nb at 0.92 Å, Ru at 1.40 Å, Ge at 1.87 Å and Ru at 2.32 Å beneath it as cut", "half a plane of Ge, with Nb at 0.87 Å beneath it as cut"]}, "method": {"name": "r²SCAN on a slab, with HSE06 for the band edges that are marked so", "program": "dft", "known_error": "In our tests on ten faces, ionisation energies were on average 0.4 eV off in HSE06 and 0.8 in r²SCAN, and up to 1.1 and 1.7 too low (MgO), and seven faces' affinities 0.3 and 0.4 eV off on average, and up to 0.9 and 1.2; the surface energy is untested."}, "notes": ["The band edges given are the crystal's own.", "The surface stress is rough: in our test on one face of a metal, it went from 0.8 to 1.9 N/m with the mesh and the thickness.", "The cut leaves half of one plane on each side, and a face that ends in a whole plane can have very different values.", "The slab's two sides differ, so its energy and stress are their means, and any pair of numbers is in the order of the terminations.", "The slab is bare and stoichiometric. A learned potential (PET-OMat) chose its cut and starting positions, from which r²SCAN relaxed it, with its middle held. A reconstruction may have been missed.", "The remaining notes are on the crystal's structure and ground state.", "In an intermetallic compound, boride, carbide or silicide of a transition metal, the gap in r²SCAN can be too wide as well as too narrow."], "caution": "Some of these results are doubtful; see the notes after them.", "values": {"mean_surface_energy_J_per_m2": 2.4, "ionisation_energy_eV": [4.41, 3.94], "electron_affinity_eV": [4.14, 3.66], "ionisation_energy_hse06_eV": [4.62, 4.06], "electron_affinity_hse06_eV": [3.92, 3.36], "work_function_eV": [4.22, 3.75], "mean_tensile_surface_stress_averaged_over_directions_N_per_m": 2.6, "outer_atoms_move_out_from_slab_middle_A": [{"Ge": -0.11}, {"Ge": -0.11}]}, "structure": {"cell": {"a": 4.29, "c": 20.887}, "sites": [["Nb", "3a", 0, 0, 0], ["Nb", "3a", 0, 0, 0.4899], ["Ru", "3a", 0, 0, 0.1223], ["Ru", "3a", 0, 0, 0.6185], ["Ru", "3a", 0, 0, 0.8713], ["Ge", "3a", 0, 0, 0.2527], ["Ge", "3a", 0, 0, 0.7411]], "relaxed_in": "r²SCAN", "starting_structure": "a calculated one from the Open Quantum Materials Database", "slab": {"atoms": 84, "thickness_A": 21.9, "surface_cell": {"a": 7.39, "b": 8.58, "gamma": 73.1}}}, "ground_state": {"method": "r²SCAN", "program": "dft", "energy_above_hull_meV_per_atom": 0, "magnetic_order": "none"}, "notes_on_the_results": {"notes": ["The slab has no gap, because its faces have states of their own or charge passes between them. Moments or a larger reconstruction could open a gap and lower the energy.", "The band edges in HSE06 rest on its gap for the crystal, of 0.70 eV. In our tests on eight semiconductors of Ru or Ir, HSE06's gaps were 0.3 eV wider than measured on average, and r²SCAN's were the nearer in six.", "HSE06 was run on a mesh that is coarse for a slab with no gap, so its band edges are less sure.", "The cut breaks 14.8 Ru–Ge (2.57 to 2.72 Å), 13.2 Nb–Ru (2.58 to 2.67 Å) and 11.5 Nb–Ge (2.92 to 3.01 Å) bonds per nm², besides 6.6 Ru–Ru (2.99 to 3.02 Å) contacts, for the two new faces together.", "Another cut of this face gives 2.39 J/m², as the mean of its two sides."]}, "run_times": {"this_property": ["The learned potential PET-OMat, first guess at the structure, which DFT may not use (7 atoms): 9 s on 4 vCPUs (Intel Xeon).", "The learned potential PET-OMat, screening and relaxations of candidate slabs, 5 runs (at most 128 atoms): from 35 s (1 face) to 3.9 min (14 faces) on 16 vCPUs, summing to 7.0 min.", "r²SCAN single point, 14 runs: from 15 s (7 atoms, 245 k-points) to 5.0 min (7 atoms, 1,872 k-points) on 4 vCPUs, summing to 19 min.", "r²SCAN single point, 33 runs: from 12 s (14 atoms, 192 k-points) to 6.7 min (84 atoms, 56 k-points, cell with vacuum) on 16 vCPUs, summing to 60 min.", "r²SCAN relaxation in a fixed cell, 15 runs (cell with vacuum): from 34 s (28 atoms, 18 k-points, 7 steps) to 4.9 min (84 atoms, 25 k-points, 7 steps) on 16 vCPUs, summing to 28 min.", "HSE06 single point with band energies (7 atoms, 196 k-points, bands at 4 k-points): 24 s on 16 vCPUs (AMD EPYC).", "r²SCAN single point with band energies (7 atoms, 196 k-points, bands at 1 k-point): 9 s on 4 vCPUs (AMD EPYC).", "HSE06 single point, 5 runs (cell with vacuum): from 2.2 min (28 atoms, 15 k-points) to 8.1 min (56 atoms, 9 k-points) on 16 vCPUs (AMD EPYC), summing to 21 min.", "Together these used 32 vCPU-hours.", "These runs were for 8 cuts of its faces together."]}}